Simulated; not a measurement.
{"formula": "ScTaAl", "space_group": "P4/nmm", "property": "optical response and colour of a metal", "method": {"name": "r²SCAN", "program": "dft", "known_error": "In our tests on 21 metals, its reflectance near 633 nm missed the measured one by 4 percentage points in the median, but by 19 to 28 in copper, TiN and AuAl₂, and in an earlier test by 38 in VN."}, "notes": ["The spectrum is that of independent particles, without local fields or spin–orbit coupling. The free electrons' damping isn't calculated, but taken as 0.1 eV. The transitions between bands are smeared by 0.1 eV, and their lifetimes, which would smooth peaks and dips, are left out.", "A reflectance is a flat surface's at normal incidence, and the colour is that of its mirror reflection in daylight. They and ε are means over polarisations. The film is free-standing and has that mean ε, and the sunlight is AM1.5G. The sphere is far smaller than the wavelength, and a value for a range is a mean over photon energy.", "The lowest plasmon is taken as the first energy at which ε₁ rises through zero with an ε₂ under 2, or under 5 if that zero is sharp. The strongest peak of energy loss can lie far higher. Over 8 eV ε₁ often grazes zero, so the plasmon can be many eV wide, and another zero could have counted. Its energy hasn't been tested against measurement."], "values": {"unscreened_plasma_energy_of_free_electrons_eV": 3.57, "least_unscreened_plasma_energy_over_polarisations_eV": 1.62, "polarisation_of_plasmon_and_onset": "across c", "lowest_plasmon_eV": 16.28, "interband_onset_eV": null, "reflectance_percent": {"450 nm": 45, "550 nm": 56, "633 nm": 58, "650 nm": 59}, "permittivity_at_633_nm": {"ε1": -3.4, "ε2": 19}, "interband_ε2": {"0.5 eV": 50, "0.75 eV": 36, "1 eV": 37, "1.25 eV": 27, "1.5 eV": 29, "2 eV": 18, "3 eV": 12, "5 eV": 7.0}, "plasmonic_quality_−ε1/ε2_at_633_nm": 0.18, "colour_CIELAB": {"L*": 79, "a*": -1, "b*": 10, "C*": 10}, "sunlight_absorbed_by_an_opaque_piece_percent": 43, "daylight_through_a_10_nm_film_percent": 27, "width_of_hyperbolic_range_eV": 0.0, "absorption_of_a_small_sphere_in_water_um2_per_um3": {"400 to 700 nm": 19, "700 to 1350 nm": 5.0}, "mean_interband_ε2_from_800_to_2500_nm": 35}, "structure": {"origin_choice": 2, "cell": {"a": 3.989, "c": 7.6}, "sites": [["Sc", "2c", 0.25, 0.25, 0.3382], ["Ta", "2a", 0.75, 0.25, 0], ["Al", "2c", 0.25, 0.25, 0.7394]], "relaxed_in": "r²SCAN", "starting_structure": "a calculated one from the Alexandria database"}, "ground_state": {"method": "r²SCAN", "program": "dft", "energy_above_hull_meV_per_atom": 95, "magnetic_order": "none"}, "notes_on_the_results": {"notes": ["The free electrons' plasma energy is 3.57 eV (4.2 across c and 1.6 along c). The plasmon is given for light polarised across c, where the crystal conducts best. That polarisation's ε₁ first rises through zero at 1.25 eV, but with an ε₂ of 21 that is too damped to count as a plasmon. The lowest zero that is sharp, or has little loss, is the plasmon at 16.28 eV.", "Up to 8 eV, the mean ε₂ of the transitions between bands has local peaks of 50 at 0.5 eV, 12 at 4.0 eV and 8.4 at 7.0 eV. For light polarised across c, the ε₂ of the transitions between bands is already over 1 at 0.3 eV, the lowest energy that is looked at, so no onset is given. A clear window, in which it stays under 1 just above the plasmon, is looked for only where the plasmon lies under 5 eV.", "At 633 nm, depending on the polarisation, it reflects 55% across c and 63% along c, a contrast of 8 points.", "Between 0.5 and 5 eV, a small sphere of it in water absorbs with its most prominent peak at 3.56 eV, where its cross-section for each volume is 41 μm² per μm³ and ε is −0.73 + 5.7i. By 5 eV that cross-section has risen further, to 55. The sphere's plasmon needs ε₁ near −3.5 and a small ε₂.", "From 4.10 eV to 6.79 eV, ε₁ is negative for one polarisation and positive for another, and that is the widest of several such stretches. But to count as hyperbolic it has to be larger in size than ε₂ in both, and no such range is 0.05 eV wide. Within that stretch it comes nearest at 5.87 eV, where ε is −3.5 + 6.7i across c and 4.1 + 7.9i along c."]}, "run_times": {"this_property": ["r²SCAN single point with independent-particle optics (6 atoms, 486 k-points, 84 bands, k·p interpolation between the k-points): 41 s on 4 vCPUs (Intel Xeon)."]}}